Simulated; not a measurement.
{"formula": "Tl3Cu3Ta2S8", "space_group": "C2", "property": "point defect", "of": {"defect": "Cu on Tl's site", "site": ["Tl", "2a", 0, 0, 0]}, "method": {"name": "r²SCAN+rVV10 supercell at one k-point, searched from several starting structures in PBEsol, corrected for its size, and set against HSE06's band edges", "program": "VASP 6.6.1, with our DFT code for the band edges and the permittivity, and pydefect 0.10.1 for the correction"}, "notes": ["Charges from +2 to −2 were calculated, in a supercell of 64 atoms whose images lie 11.7 Å apart. There, at one mean-value k-point, away from Γ, VASP relaxed 18 defect structures with PBEsol, and then, with r²SCAN+rVV10, the best at each charge that the defect held. A relaxation stops, often at its first step in the second functional, once it is predicted to gain under 4 meV more in the first or 8 meV in the second, and that gain is counted. One that runs out of steps may have up to 50 meV left. The size correction (after Kumagai and Oba) uses a static permittivity of 13.4 to 18.8 by axis. Of two sites it is on the one that is lowest at a charge of 0, by 0.07 eV in PBEsol. Its other charges were started only there, and on another site its levels may differ.", "Where Cu has a partly filled d or f shell, its levels are less sure, since r²SCAN misplaces such a shell.", "An electron that might trap itself beside it wasn't sought. Only the nearest neighbours are listed, so longer bonds may be left out. In such a compound of Tl, HSE06's gap may be too wide as well as too narrow, and the levels' depths err with it. The edges' error also passes into the formation energies of charged states, and of those with a shallow or localised carrier.", "The remaining notes are on the crystal's structure and ground state.", "r²SCAN+rVV10 puts Cu's and Ag's filled d levels too high, so such a compound's gap is typically 0.6 to 1.1 eV too narrow, and can close.", "With spin–orbit coupling a gap in r²SCAN+rVV10 is usually too narrow, so it needn't be nearer the real one than the gap without."], "caution": "Some of these results are doubtful; see the notes after them.", "values": {"host_band_gap_eV": 2.62, "stable_charges": [0], "transition_levels": [], "formation_energy_with_fermi_level_at_valence_band_top_eV": {"0": 0.94, "-2": 6.65}, "formation_energy_with_fermi_level_in_mid_gap_eV": 0.94, "growth_for_these_energies": {"favours_the_defect": "most", "chemical_potentials_from_elements_at_0_K_eV": {"Cu": 0.0, "Tl": -0.32}, "in_equilibrium_with": ["solid TlCu₂TaS₄ from the Materials Project"]}, "opposite_growth": {"chemical_potentials_from_elements_at_0_K_eV": {"Cu": 0.0, "Tl": -0.17}, "in_equilibrium_with": ["solid Tl₃TaS₄ from the Materials Project"], "adds_to_formation_energy_eV": 0.15}}, "structure": {"cell": {"a": 19.234, "b": 5.514, "c": 7.237, "beta": 96.31}, "sites": [["Tl", "2a", 0, 0, 0], ["Tl", "4c", 0.1785, 0.5091, 0.2071], ["Cu", "2b", 0, 0.747, 0.5], ["Cu", "4c", 0.1263, 0.2452, 0.6808], ["Ta", "4c", 0.1317, 0.7449, 0.6911], ["S", "4c", 0.0383, 0.5094, 0.7564], ["S", "4c", 0.0945, 0.9798, 0.436], ["S", "4c", 0.1663, 1.0016, 0.9319], ["S", "4c", 0.2191, 0.4918, 0.6293]], "relaxed_in": "r²SCAN+rVV10", "starting_structure": "a calculated one from the Materials Project"}, "ground_state": {"method": "r²SCAN+rVV10", "program": "our DFT code", "energy_above_hull_meV_per_atom": 0, "magnetic_order": "none"}, "notes_on_the_results": {"notes": ["Aligned by the mean electrostatic potential, HSE06's valence-band top lies 0.49 eV below r²SCAN+rVV10's, and its conduction-band bottom 0.17 eV above r²SCAN+rVV10's, whose gap is 1.96 eV with the supercell's settings. These values leave out spin–orbit coupling, which narrows the ground state's gap by 0.22 eV. Unless it is said below, a deep level stays put while those edges move, so its depth changes by that edge's shift.", "The defect is neutral at every Fermi level, with no level in the gap. No negative state was found to be stable in the gap (though the crossing (0/−1) lies only 0.10 eV inside the conduction band).", "At a charge of 0, it has 3 S at 2.28 Å, 2 Ta at 2.77 to 3.86 Å and 2 Cu at 3.71 to 3.76 Å, where Tl had 8 S at 3.29 to 3.47 Å, 4 Cu at 3.78 to 3.88 Å and 2 Ta at 3.83 Å (of which 2 Cu are now 3.99 to 5.07 Å away and 5 S are now 3.79 to 5.15 Å away), and lies 1.8 Å off the site, and one S atom has moved 1.0 Å towards the defect's site.", "At a charge of −2 it or the atoms near it can rearrange, but the best such structure that was found misses being stable by 0.47 eV where it comes nearest: it has 8 S at 2.20 to 3.63 Å, 2 Ta at 3.31 to 3.77 Å and 4 Cu at 3.46 to 4.03 Å, where Tl had 8 S at 3.29 to 3.47 Å, 4 Cu at 3.78 to 3.88 Å and 2 Ta at 3.83 Å, and 2 S atoms have moved 1.0 to 1.2 Å towards the defect's site.", "These numbers aren't settled, and are only for information. With the Fermi level at the valence-band top, the formation energy came out at 3.66 eV at a charge of −1."], "on_the_method": {"known_error": "This sort of defect wasn't checked systematically, but donors' levels deeper than 0.1 eV were 0.4 eV from measured ones on average, and anion vacancies' 0.6 eV; formation energies were 0.5 eV off for Schottky and Frenkel pairs, nearly all in halides, and a like calculation of neutral oxygen vacancies was 0.8 eV off."}}, "run_times": {"this_property": ["Our DFT code, r²SCAN single point (16 atoms, 30 k-points): 19 s on 4 vCPUs (AMD EPYC).", "Our DFT code, r²SCAN single point (16 atoms, 135 k-points): 12 s on 16 vCPUs (AMD EPYC).", "Our DFT code, r²SCAN single point with band energies, 2 runs (16 atoms, 30 k-points): 11 s (bands at 27 k-points) and 27 s (bands at 79 k-points) on 16 vCPUs (AMD EPYC).", "Our DFT code, HSE06 single point with band energies (16 atoms, 30 k-points, bands at 2 k-points): 3.1 min on 16 vCPUs (Intel Xeon).", "Our DFT code, r²SCAN single point with band energies (16 atoms, 48 k-points, bands at 4 k-points): 36 s on 4 vCPUs (Intel Xeon).", "Our DFT code, r²SCAN DFPT Γ-point phonons, permittivity and Born charges with their ground state (16 atoms, 48 k-points, further k-points of its own for the field's response): 2.4 min on 16 vCPUs (Intel Xeon).", "Our DFT code, r²SCAN DFPT Γ-point phonons with their ground state (16 atoms, 162 k-points): 4.1 min on 16 vCPUs (Intel Xeon).", "pydefect, finite-size charge corrections, 15 runs: 2 to 4 s each on 4 vCPUs (AMD EPYC), summing to 45 s.", "Its runs, timed or not, include those on the perfect crystal, and any on an element, but not those behind its hull of competing phases."]}}